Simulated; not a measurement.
{"formula": "InSe", "space_group": "C2/m", "property": "Bader charges", "method": {"name": "r²SCAN+rVV10, with Bader's analysis of the density", "program": "our DFT code", "known_error": "In our tests on over 100 crystals, our DFT code's and VASP's mean charges of an element differed by 0.01 e in the median, and by about 0.3 e at most, in perchlorates, where our DFT code's match a calculation with all the electrons."}, "notes": ["A Bader charge is not an oxidation state: in a salt it's usually smaller, and in an alloy it also counts how the atoms share the space.", "Our own script averages the atoms' charges, and gives any maximum of the density on a bond between two like atoms of a non-metal or metalloid to those atoms.", "The remaining notes are on the crystal's structure and ground state.", "A crystal with this formula and space group has been made, but this one began from another, predicted structure, and needn't have the same arrangement of atoms.", "The gap in r²SCAN+rVV10 is typically 20 to 30% too narrow, by our tests."], "caution": "The crystal's structure or ground state is in some doubt; see the notes after the results.", "values": {"mean_charges_e": {"In": 0.83, "Se": -0.83}, "mean_basin_volumes_Å3": {"In": 24.4, "Se": 34.7}}, "structure": {"cell": {"a": 11.366, "b": 4.035, "c": 6.113, "beta": 121.91}, "sites": [["In", "4i", 0.1393, 0, 0.0792], ["Se", "4i", 0.1883, 0, 0.6856]], "relaxed_in": "r²SCAN+rVV10", "starting_structure": "a calculated one from the Alexandria database"}, "ground_state": {"method": "r²SCAN+rVV10", "program": "our DFT code", "energy_above_hull_meV_per_atom": 36, "magnetic_order": "none"}, "notes_on_the_results": {"notes": ["The remaining notes are on the crystal's structure and ground state.", "The crystal lies 36 meV per atom above another structure of this formula, one from the Materials Project in space group R3m."]}, "run_times": {"this_property": ["Our DFT code, r²SCAN+rVV10 single point with Bader charges (4 atoms, 320 k-points): 16 s on 4 vCPUs (AMD EPYC)."]}}